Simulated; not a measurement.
{"formula": "BaMnTcO6", "space_group": "P312", "property": "refractive index and optical absorption", "method": {"name": "r²SCAN+U by independent particles, moved to HSE06's gap, without excitons, local fields, phonons or spin–orbit coupling", "program": "dft", "known_error": "We have no test on magnets, and in our tests on 54 other crystals with direct gaps over 1.2 eV, it missed the refractive index measured below the gap by 3% on average."}, "notes": ["The onsets share the error of HSE06's gap. In our tests on 44 magnetic insulators of 3d metals, HSE06 missed the measured gap, mostly an edge of absorption, by 0.7 eV on average, and was usually too wide.", "The remaining notes are on the crystal's structure and ground state.", "r²SCAN+U can choose the wrong magnetic order, or give one to a crystal that really has none."], "caution": "Some of these results are doubtful; see the notes after them.", "structure": {"cell": {"a": 5.116, "c": 5.662}, "sites": [["Ba", "1a", 0, 0, 0], ["Mn", "1d", "1/3", "2/3", 0.5], ["Tc", "1f", "2/3", "1/3", 0.5], ["O", "6l", 0.4003, -0.0016, 0.6914]], "relaxed_in": "r²SCAN+U (U = 1.7 eV on Mn)", "starting_structure": "a calculated one from the Alexandria database"}, "values": {"refractive_index_at_long_wavelengths": 2.33, "electronic_permittivity": 5.42, "refractive_index_at_589_nm": 2.6, "refractive_index_at_589_nm_by_polarisation": {"across c": 2.72, "along c": 2.36}, "birefringence_at_long_wavelengths": 0.19, "birefringence_at_589_nm": 0.357, "abbe_number": null, "onset_of_direct_absorption_at_1_per_μm_eV": 2.08, "onset_above_band_gap_eV": 0.11, "onset_of_direct_absorption_at_10_per_μm_eV": 2.92, "direct_absorption_at_589_nm_per_μm": 2.0, "efficiency_of_an_ideal_solar_cell_0.5_μm_thick_by_direct_absorption_percent": 14.5}, "ground_state": {"method": "r²SCAN+U", "program": "dft", "energy_above_hull_meV_per_atom": 68, "magnetic_order": "antiferromagnetic", "kind_of_order_is_decided_in_this_method": false}, "notes_on_the_results": {"notes": ["Every transition is moved up by 1.14 eV, which makes the least direct gap 1.98 eV, as in HSE06. That is also its band gap.", "The transition across r²SCAN+U's least direct gap is forbidden or nearly so: its Kane energy 2|p|²/m is under 0.01 eV. No transition at that point up to 3.0 eV higher has a mean Kane energy of 1 eV.", "The polarisations' onsets lie close together: their spread, from where one reaches 1 per μm to where all do, is 0.02 eV.", "Up to 9 eV, the mean ε₂, smoothed by 0.1 eV, has 6 peaks, of which the lowest in energy and the most prominent are 0.45 at 2.2 eV, 4.1 at 3.5 eV, 6.6 at 4.6 eV and 7.3 at 8.5 eV.", "Light of 589 nm lies above the direct gap, so the index there is the real part of a complex one, which we haven't tested and which can change fast with the wavelength. The mean index rises by 0.1722 from 656 to 486 nm, for an Abbe number of 9.3, which doesn't count, since the crystal absorbs at or near those wavelengths.", "Sunlight (AM1.5G) offers 15.1 mA/cm² above the band gap of 1.98 eV, of which a film 500 nm thick on a mirror, with no reflection at its front, absorbs 9.5. With only the radiative loss of a perfect absorber with that gap, a film's efficiency would be 14.5%. That is as uncertain as the absorption near the edge.", "The shift exceeds the gap that it corrects, so the strength of the absorption near the edge is uncertain. Where that absorption is strong, the index is uncertain too, even at long wavelengths. In a magnet one shift for all transitions is crude, and those within an ion's own shell, which colour many such crystals, are missing.", "HSE06 can hold up moments and open a false gap in a compound of a 4d or 5d metal that is really a metal, as many ruthenates and molybdates are.", "The remaining notes are on the crystal's structure and ground state.", "The magnetic order is undecided, since the lowest states are too close to rank with confidence.", "The gap depends on the order: in r²SCAN+U and on the same k-points, another state, with a net moment of 4.0 μB per formula unit, has a gap that is 0.14 eV narrower.", "The crystal has moments on Tc, which has no U, and in our tests on such compounds the gap in r²SCAN+U was typically a third of HSE06's."]}, "run_times": {"this_property": ["HSE06 single point with band energies (18 atoms, 32 k-points, bands at 3 k-points, spin-polarised): 2.8 min on 16 vCPUs (Intel Xeon).", "r²SCAN+U single point with independent-particle optics (18 atoms, 256 k-points, 161 bands, k·p interpolation between the k-points, spin-polarised): 1.9 min on 16 vCPUs (Intel Xeon).", "r²SCAN+U single point with independent-particle optics (18 atoms, 256 k-points, 1 k-point for the optics, 54 empty bands, spin-polarised): 44 s on 16 vCPUs (Intel Xeon).", "Together these used 87 vCPU-minutes."]}}